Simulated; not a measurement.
{"formula": "KNa2CeI6", "space_group": "R3", "property": "effective masses", "method": {"name": "r²SCAN+U without spin–orbit coupling or phonons, as the bare bands' conductivity masses, averaged over each edge's carriers at 300 K", "program": "The DFT code and BoltzTraP2 26.3.1"}, "notes": ["A carrier's mass is the harmonic mean over directions.", "The distance to the next band is the least at one k-point, among the states within 0.1 eV of the edge.", "A density-of-states mass is that of one band with both spins which would hold as many carriers.", "Spin–orbit coupling on its heavy atoms can change the masses markedly.", "The moments are held in their order, which a real crystal may have lost at 300 K. Another order, even of nearly the same energy, can halve or double a heavy mass.", "Values are capped at 50 mₑ. A heavier mass is only rough, and the interpolation's noise can make it far too light.", "These masses can depend strongly on the U, and with the same U two codes differed by a quarter in one of our tests. Real carriers in such a crystal may hop as small polarons, which are left out.", "Coordinates of k are in the reciprocal axes of the conventional cell.", "The remaining notes are on the crystal's structure and ground state.", "In our tests on UO₂, CeO₂ and CeF₃, the gap in r²SCAN+U was about 1 to 3 eV too narrow (against the measured gaps in Chen and Kaltsoyannis, J. Phys. Chem. C 126, 11426, 2022; Lukens et al., Chemical Science, 2023; and Itoh et al., Journal of Luminescence, 2009).", "r²SCAN+U can choose the wrong magnetic order, or give one to a crystal that really has none."], "caution": "Some of these results are doubtful; see the notes after them.", "structure": {"cell": {"a": 8.172, "c": 22.46}, "sites": [["K", "3a", 0, 0, 0], ["Na", "3a", 0, 0, 0.1906], ["Na", "3a", 0, 0, 0.7009], ["Ce", "3a", 0, 0, 0.5125], ["I", "9b", 0.0026, 0.3428, 0.7727], ["I", "9b", 0.0559, 0.7069, 0.2684]], "relaxed_in": "r²SCAN+U (U = 1 eV on Ce)", "starting_structure": "a calculated one from the Alexandria database"}, "values": {"electron_mass_mₑ": "over 50", "electron_masses_by_direction_mₑ": {"in the ab plane": "over 50", "along c": "over 50"}, "electron_density_of_states_mass_mₑ": 29, "effective_density_of_conduction_states_at_300_K_per_cm3": 3.9e+21, "conduction_bottom_at": "zone-boundary point k = (0, 0, 1.5)", "distance_to_the_next_conduction_band_of_its_spin_eV": 0.0, "distance_to_the_conduction_bottom_of_the_other_spin_eV": 0.89, "hole_mass_mₑ": "over 50", "hole_masses_by_direction_mₑ": {"in the ab plane": "over 50", "along c": "over 50"}, "hole_density_of_states_mass_mₑ": 20, "effective_density_of_valence_states_at_300_K_per_cm3": 2.2e+21, "valence_top_at": "zone-boundary point k = (0.5, 0, 0.5)", "distance_to_the_next_valence_band_of_its_spin_eV": 0.58, "distance_to_the_valence_top_of_the_other_spin_eV": 0.57}, "ground_state": {"method": "r²SCAN+U", "program": "dft", "energy_above_hull_meV_per_atom": 21, "magnetic_order": "ferromagnetic", "kind_of_order_is_decided_in_this_method": false}, "notes_on_the_results": {"notes": ["Electrons, whose edge lies at the zone-boundary point k = (0, 0, 1.5): 480 mₑ in the ab plane and 420 along c, with a harmonic mean of 460. Their density-of-states mass, that of one band with both spins which would hold as many carriers as all their valleys do, is 29.2 mₑ. At the edge's own wavevector, the next band of its spin lies 0.02 eV higher. Among the states within 0.1 eV of the edge, that vertical distance falls to zero. The other spin's edge lies about 0.89 eV higher.", "The valence band comes within 0.02 eV of its top at the zone-boundary point k = (0, 0, 1.5) too.", "Holes, whose edge lies at the zone-boundary point k = (0.5, 0, 0.5): 14000 mₑ in the ab plane and over 100000 along c, with a harmonic mean of 21000. Their band comes within 0.02 eV of that edge at the zone-boundary point k = (0, 0, 1.5), where the gap counts as direct. Their density-of-states mass, that of one band with both spins which would hold as many carriers as all their valleys do, is 20.0 mₑ. At the edge's own wavevector, the next band of its spin lies 0.61 eV lower. Among the states within 0.1 eV of the edge, that vertical distance falls to about 0.58 eV. The other spin's edge lies about 0.57 eV lower.", "HSE06 puts the conduction bottom at zone-boundary point k = (0.5, 0, 0.5), so the electrons' masses may differ from these.", "HSE06 puts the valence top at Γ, so the holes' masses may differ from these.", "The gap of these bands, 2.11 eV, is well under HSE06's, 4.30, so their edges may be other states than the real ones, or have other shapes.", "The conduction band may be cerium's 4f, which r²SCAN misplaces.", "A check of the slopes at some points suggests that the interpolation makes the electrons about 9% too heavy.", "The remaining notes are on the crystal's structure and ground state.", "The magnetic order is undecided, since the lowest states are too close to rank with confidence. The spins lie 8.2 Å or more apart and hardly couple, so they would be paramagnetic at all but the lowest temperatures."], "on_the_method": {"known_error": "We have no test on magnets or on bands as narrow as its electrons' and holes', whose masses depend strongly on the functional and the U, and whose real carriers often hop as small polarons."}}, "run_times": {"this_property": ["r²SCAN+U single point with band energies, 6 runs (10 atoms, 98 k-points, spin-polarised): from 25 s (bands at 1 k-point) to 4.5 min (bands at 320 k-points) on 16 vCPUs, summing to 15 min.", "BoltzTraP2, band interpolation and Boltzmann transport (10 atoms, 4 bands, 23 irreducible k-points): 3 s on 4 vCPUs (AMD EPYC).", "Together these used 4.0 vCPU-hours."]}}